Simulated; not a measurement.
{"material": "amorphous Ta₀.₉Sm₀.₁O₂.₄ on GaN", "family": "amorphous insulators on GaN and silicon carbide", "design": {"channel": "GaN", "host": "Ta", "guest": "Sm", "share": 0.1, "nitrogen": 0}, "what": "one periodic stack of amorphous Ta₀.₉Sm₀.₁O₂.₄ and GaN(0001), with two interfaces", "formula": "Ga120Sm3Ta27H18N120O81", "method": "Quenched from the melt with the learned potential PET-MAD, and partly relaxed in r²SCAN (our DFT code) with the channel's inner planes held. The barriers use this stack's line-up, HSE06 edges for the channel, and dielectric-dependent PBE0 edges for the vibrating glass. The channel is two mirrored halves, whose backs are capped with hydrogen and face each other across a gap.", "check_against_measurements": {"summary": "Barriers for holes were compared with 18 photoemission values from three groups, mostly of simple oxides on GaN. A change of insulator within one group's values was 0.63 eV off, against 1.03 eV for predicting no change, but among the metal oxides alone it was hardly better than predicting no change. Barriers for electrons failed the same check (1.6 eV off, no better than no change), and oxynitrides, the interface's own dipole and the other properties are unchecked.", "properties": {"barrier for holes": {"bar": "missed, with an error in a change of 0.63 eV, where 0.5 was allowed and predicting no change gives 1.03", "least_change_taken_as_resolved": "0.65 eV"}}, "failed": {"barrier for electrons": "an error in a change of 1.63 eV, against a bar of 0.50 and 1.60 for predicting no change"}}, "known_limit": "Against 12 measured cases on GaN and SiC, ten of this method's conduction edges were within about 0.8 eV, as often high as low. MgO's was about 3 eV too low, and that of an oxide of Al and Ti 1.5 eV too high. So a change in the barrier for electrons between insulators was no better than predicting none. Where our DFT code holds a lanthanide's 4f shell in the core, it uses pslibrary's PAW files with an added f projector. That projector was set by agreement with VASP, so a repeat in VASP isn't wholly independent.", "caveats": ["The learned potential treated Sm as Y. DFT has Sm with its 4f shell in the core, so the edges leave out any 4f levels.", "By our own rule, a cell is partly crystallised if its cations' strongest Bragg peak is over half a perfect crystal's. Glassy ones have 0.15 to 0.4 of it, and some lie between.", "The hybrid's gaps of these glasses can miss those of real films by about 2 eV either way. Silica's is 9.9 eV against a measured 8.9 (Afanas'ev and Stesmans, 2000), and MgO's barriers on GaN are 2.3 eV for holes and 0.1 for electrons, against a measured 1.2 and 2.8 (Supardan and colleagues, 2019)."], "against_photoemission": "This very pair wasn't compared. In the check's Ta₂O₅ on GaN, the insulator's conduction edge over the channel's valence edge is 0.78 eV above one group's measured value, and the barrier for holes is 0.44 eV above one group's measured value. This design may miss by another amount.", "quench_ps": 13.8, "partly_crystallised": false, "strongest_bragg_peak_of_the_cations": 0.236, "barriers_ev": {"electrons": 1.185, "holes": 1.333}, "r2scan_gap_at_one_k_point_ev": 2.266, "largest_force_left_ev_angstrom": 0.14, "structure_from_learned_potential": {"lattice_angstrom": [[9.567, 5.524, 0.0], [-9.567, 5.524, 0.0], [0.0, 0.0, 46.405]], "sites_fractional": [["Ga", 0.0021, 0.4959, 0.6043], ["Ga", 0.1626, 0.8316, 0.6006], ["Ga", 0.0001, 0.992, 0.606], ["Ga", 0.1718, 0.3306, 0.6045], ["Ga", 0.3311, 0.6614, 0.6039], ["Ga", 0.3367, 0.1623, 0.6048], ["Ga", 0.5002, 0.4997, 0.6032], ["Ga", 0.6708, 0.8335, 0.6059], ["Ga", 0.4921, 0.9912, 0.605], ["Ga", 0.6676, 0.3345, 0.6053], ["Ga", 0.8357, 0.6639, 0.6039], ["Ga", 0.8401, 0.1634, 0.6059], ["N", 0.1655, 0.663, 0.5898], ["N", 0.3327, 0.9978, 0.5891], ["N", 0.168, 0.1611, 0.5922], ["N", 0.3328, 0.4977, 0.5898], ["N", 0.5016, 0.8288, 0.5915], ["N", 0.5008, 0.3325, 0.5906], ["N", 0.6687, 0.6664, 0.5913], ["N", 0.8364, 0.9982, 0.5909], ["N", 0.6669, 0.1622, 0.5941], ["N", 0.8351, 0.4957, 0.5909], ["N", 0.9962, 0.8303, 0.5887], ["N", 0.0028, 0.3288, 0.5906], ["Ga", 0.1664, 0.6656, 0.5482], ["Ga", 0.3337, 0.0004, 0.5479], ["Ga", 0.1666, 0.1653, 0.5495], ["Ga", 0.3328, 0.4996, 0.5483], ["Ga", 0.5006, 0.8327, 0.5492], ["Ga", 0.5, 0.3331, 0.5487], ["Ga", 0.6673, 0.6674, 0.549], ["Ga", 0.8341, 0.9998, 0.5491], ["Ga", 0.667, 0.166, 0.5499], ["Ga", 0.8338, 0.4995, 0.5488], ["Ga", 0.9991, 0.8335, 0.5478], ["Ga", 0.0003, 0.3324, 0.5488], ["N", 0.0, 0.5, 0.5349], ["N", 0.1667, 0.8333, 0.5349], ["N", 0.0, 0.0, 0.5349], ["N", 0.1667, 0.3333, 0.5349], ["N", 0.3333, 0.6667, 0.5349], ["N", 0.3333, 0.1667, 0.5349], ["N", 0.5, 0.5, 0.5349], ["N", 0.6667, 0.8333, 0.5349], ["N", 0.5, 0.0, 0.5349], ["N", 0.6667, 0.3333, 0.5349], ["N", 0.8333, 0.6667, 0.5349], ["N", 0.8333, 0.1667, 0.5349], ["Ga", 0.0, 0.5, 0.4927], ["Ga", 0.1667, 0.8333, 0.4927], ["Ga", 0.0, 0.0, 0.4927], ["Ga", 0.1667, 0.3333, 0.4927], ["Ga", 0.3333, 0.6667, 0.4927], ["Ga", 0.3333, 0.1667, 0.4927], ["Ga", 0.5, 0.5, 0.4927], ["Ga", 0.6667, 0.8333, 0.4927], ["Ga", 0.5, 0.0, 0.4927], ["Ga", 0.6667, 0.3333, 0.4927], ["Ga", 0.8333, 0.6667, 0.4927], ["Ga", 0.8333, 0.1667, 0.4927], ["N", 0.1667, 0.6667, 0.4789], ["N", 0.3333, 1.0, 0.4789], ["N", 0.1667, 0.1667, 0.4789], ["N", 0.3333, 0.5, 0.4789], ["N", 0.5, 0.8333, 0.4789], ["N", 0.5, 0.3333, 0.4789], ["N", 0.6667, 0.6667, 0.4789], ["N", 0.8333, 1.0, 0.4789], ["N", 0.6667, 0.1667, 0.4789], ["N", 0.8333, 0.5, 0.4789], ["N", 0.0, 0.8333, 0.4789], ["N", 1.0, 0.3333, 0.4789], ["Ga", 0.1667, 0.6667, 0.4367], ["Ga", 0.3333, 1.0, 0.4367], ["Ga", 0.1667, 0.1667, 0.4367], ["Ga", 0.3333, 0.5, 0.4367], ["Ga", 0.5, 0.8333, 0.4367], ["Ga", 0.5, 0.3333, 0.4367], ["Ga", 0.6667, 0.6667, 0.4367], ["Ga", 0.8333, 1.0, 0.4367], ["Ga", 0.6667, 0.1667, 0.4367], ["Ga", 0.8333, 0.5, 0.4367], ["Ga", 0.0, 0.8333, 0.4367], ["Ga", 1.0, 0.3333, 0.4367], ["N", 0.0, 0.5, 0.4229], ["N", 0.1667, 0.8333, 0.4229], ["N", 0.0, 0.0, 0.4229], ["N", 0.1667, 0.3333, 0.4229], ["N", 0.3333, 0.6667, 0.4229], ["N", 0.3333, 0.1667, 0.4229], ["N", 0.5, 0.5, 0.4229], ["N", 0.6667, 0.8333, 0.4229], ["N", 0.5, 0.0, 0.4229], ["N", 0.6667, 0.3333, 0.4229], ["N", 0.8333, 0.6667, 0.4229], ["N", 0.8333, 0.1667, 0.4229], ["Ga", 0.0, 0.5, 0.3808], ["Ga", 0.1667, 0.8333, 0.3808], ["Ga", 0.0, 0.0, 0.3808], ["Ga", 0.1667, 0.3333, 0.3808], ["Ga", 0.3333, 0.6667, 0.3808], ["Ga", 0.3333, 0.1667, 0.3808], ["Ga", 0.5, 0.5, 0.3808], ["Ga", 0.6667, 0.8333, 0.3808], ["Ga", 0.5, 0.0, 0.3808], ["Ga", 0.6667, 0.3333, 0.3808], ["Ga", 0.8333, 0.6667, 0.3808], ["Ga", 0.8333, 0.1667, 0.3808], ["N", 0.1667, 0.6667, 0.367], ["N", 0.3333, 1.0, 0.367], ["N", 0.1667, 0.1667, 0.367], ["N", 0.3333, 0.5, 0.367], ["N", 0.5, 0.8333, 0.367], ["N", 0.5, 0.3333, 0.367], ["N", 0.6667, 0.6667, 0.367], ["N", 0.8333, 1.0, 0.367], ["N", 0.6667, 0.1667, 0.367], ["N", 0.8333, 0.5, 0.367], ["N", 0.0, 0.8333, 0.367], ["N", 1.0, 0.3333, 0.367], ["H", 0.3333, 1.0, 0.345], ["H", 0.1667, 0.1667, 0.345], ["H", 0.3333, 0.5, 0.345], ["H", 0.5, 0.8333, 0.345], ["H", 0.6667, 0.6667, 0.345], ["H", 0.6667, 0.1667, 0.345], ["H", 0.8333, 0.5, 0.345], ["H", 0.0, 0.8333, 0.345], ["H", 1.0, 0.3333, 0.345], ["Ga", 0.0021, 0.5042, 0.003], ["Ga", 0.1709, 0.8479, 0.9971], ["Ga", 0.0011, 0.006, 0.999], ["Ga", 0.161, 0.3344, 0.9998], ["Ga", 0.3338, 0.6707, 0.001], ["Ga", 0.3349, 0.1742, 0.0011], ["Ga", 0.4966, 0.5003, 0.9999], ["Ga", 0.6643, 0.8352, 0.0], ["Ga", 0.5011, 0.0036, 0.002], ["Ga", 0.6697, 0.3383, 0.0009], ["Ga", 0.8345, 0.6704, 0.0012], ["Ga", 0.8317, 0.1695, 0.001], ["N", 0.1691, 0.6782, 0.0127], ["N", 0.3361, 0.0071, 0.0139], ["N", 0.1649, 0.17, 0.0142], ["N", 0.3287, 0.4993, 0.0138], ["N", 0.5012, 0.8363, 0.0149], ["N", 0.503, 0.3386, 0.0139], ["N", 0.6661, 0.6689, 0.0132], ["N", 0.8326, 0.0008, 0.0134], ["N", 0.6675, 0.1717, 0.0146], ["N", 0.8347, 0.506, 0.0152], ["N", 0.0009, 0.8387, 0.0128], ["N", 0.9966, 0.3349, 0.0152], ["Ga", 0.1677, 0.6695, 0.0555], ["Ga", 0.3333, 0.0005, 0.0559], ["Ga", 0.166, 0.167, 0.0559], ["Ga", 0.3323, 0.4993, 0.0557], ["Ga", 0.5006, 0.8336, 0.0564], ["Ga", 0.5006, 0.3341, 0.0559], ["Ga", 0.6665, 0.6669, 0.0557], ["Ga", 0.8335, 0.9998, 0.0556], ["Ga", 0.6672, 0.1676, 0.0563], ["Ga", 0.8332, 0.5007, 0.0566], ["Ga", 0.0009, 0.8345, 0.0554], ["Ga", 0.9997, 0.333, 0.0565], ["N", 0.0, 0.5, 0.0698], ["N", 0.1667, 0.8333, 0.0698], ["N", 0.0, 0.0, 0.0698], ["N", 0.1667, 0.3333, 0.0698], ["N", 0.3333, 0.6667, 0.0698], ["N", 0.3333, 0.1667, 0.0698], ["N", 0.5, 0.5, 0.0698], ["N", 0.6667, 0.8333, 0.0698], ["N", 0.5, 0.0, 0.0698], ["N", 0.6667, 0.3333, 0.0698], ["N", 0.8333, 0.6667, 0.0698], ["N", 0.8333, 0.1667, 0.0698], ["Ga", 0.0, 0.5, 0.1119], ["Ga", 0.1667, 0.8333, 0.1119], ["Ga", 0.0, 0.0, 0.1119], ["Ga", 0.1667, 0.3333, 0.1119], ["Ga", 0.3333, 0.6667, 0.1119], ["Ga", 0.3333, 0.1667, 0.1119], ["Ga", 0.5, 0.5, 0.1119], ["Ga", 0.6667, 0.8333, 0.1119], ["Ga", 0.5, 0.0, 0.1119], ["Ga", 0.6667, 0.3333, 0.1119], ["Ga", 0.8333, 0.6667, 0.1119], ["Ga", 0.8333, 0.1667, 0.1119], ["N", 0.1667, 0.6667, 0.1257], ["N", 0.3333, 1.0, 0.1257], ["N", 0.1667, 0.1667, 0.1257], ["N", 0.3333, 0.5, 0.1257], ["N", 0.5, 0.8333, 0.1257], ["N", 0.5, 0.3333, 0.1257], ["N", 0.6667, 0.6667, 0.1257], ["N", 0.8333, 1.0, 0.1257], ["N", 0.6667, 0.1667, 0.1257], ["N", 0.8333, 0.5, 0.1257], ["N", 0.0, 0.8333, 0.1257], ["N", 1.0, 0.3333, 0.1257], ["Ga", 0.1667, 0.6667, 0.1679], ["Ga", 0.3333, 1.0, 0.1679], ["Ga", 0.1667, 0.1667, 0.1679], ["Ga", 0.3333, 0.5, 0.1679], ["Ga", 0.5, 0.8333, 0.1679], ["Ga", 0.5, 0.3333, 0.1679], ["Ga", 0.6667, 0.6667, 0.1679], ["Ga", 0.8333, 1.0, 0.1679], ["Ga", 0.6667, 0.1667, 0.1679], ["Ga", 0.8333, 0.5, 0.1679], ["Ga", 0.0, 0.8333, 0.1679], ["Ga", 1.0, 0.3333, 0.1679], ["N", 0.0, 0.5, 0.1817], ["N", 0.1667, 0.8333, 0.1817], ["N", 0.0, 0.0, 0.1817], ["N", 0.1667, 0.3333, 0.1817], ["N", 0.3333, 0.6667, 0.1817], ["N", 0.3333, 0.1667, 0.1817], ["N", 0.5, 0.5, 0.1817], ["N", 0.6667, 0.8333, 0.1817], ["N", 0.5, 0.0, 0.1817], ["N", 0.6667, 0.3333, 0.1817], ["N", 0.8333, 0.6667, 0.1817], ["N", 0.8333, 0.1667, 0.1817], ["Ga", 0.0, 0.5, 0.2239], ["Ga", 0.1667, 0.8333, 0.2239], ["Ga", 0.0, 0.0, 0.2239], ["Ga", 0.1667, 0.3333, 0.2239], ["Ga", 0.3333, 0.6667, 0.2239], ["Ga", 0.3333, 0.1667, 0.2239], ["Ga", 0.5, 0.5, 0.2239], ["Ga", 0.6667, 0.8333, 0.2239], ["Ga", 0.5, 0.0, 0.2239], ["Ga", 0.6667, 0.3333, 0.2239], ["Ga", 0.8333, 0.6667, 0.2239], ["Ga", 0.8333, 0.1667, 0.2239], ["N", 0.1667, 0.6667, 0.2377], ["N", 0.3333, 1.0, 0.2377], ["N", 0.1667, 0.1667, 0.2377], ["N", 0.3333, 0.5, 0.2377], ["N", 0.5, 0.8333, 0.2377], ["N", 0.5, 0.3333, 0.2377], ["N", 0.6667, 0.6667, 0.2377], ["N", 0.8333, 1.0, 0.2377], ["N", 0.6667, 0.1667, 0.2377], ["N", 0.8333, 0.5, 0.2377], ["N", 0.0, 0.8333, 0.2377], ["N", 1.0, 0.3333, 0.2377], ["H", 0.3333, 1.0, 0.2596], ["H", 0.1667, 0.1667, 0.2596], ["H", 0.3333, 0.5, 0.2596], ["H", 0.5, 0.8333, 0.2596], ["H", 0.6667, 0.6667, 0.2596], ["H", 0.6667, 0.1667, 0.2596], ["H", 0.8333, 0.5, 0.2596], ["H", 0.0, 0.8333, 0.2596], ["H", 1.0, 0.3333, 0.2596], ["Ta", 0.679, 0.9093, 0.8334], ["O", 0.8535, 0.6652, 0.643], ["O", 0.9352, 0.0791, 0.754], ["O", 0.9859, 0.9572, 0.6455], ["O", 0.1227, 0.3381, 0.8418], ["Ta", 0.7659, 0.3185, 0.7211], ["Ta", 0.3159, 0.4535, 0.8266], ["O", 0.4915, 0.5165, 0.9606], ["O", 0.6744, 0.7542, 0.8541], ["O", 0.6356, 0.6746, 0.9113], ["O", 0.857, 0.7011, 0.8901], ["O", 0.8606, 0.3272, 0.8522], ["Ta", 0.4158, 0.2354, 0.8694], ["O", 0.596, 0.2471, 0.8638], ["O", 0.0748, 0.6074, 0.8013], ["O", 0.3332, 0.136, 0.9031], ["Ta", 0.9434, 0.2504, 0.8285], ["O", 0.183, 0.7503, 0.7497], ["O", 0.3489, 0.5789, 0.9065], ["O", 0.3985, 0.01, 0.7845], ["O", 0.0175, 0.168, 0.6922], ["O", 0.3934, 0.0213, 0.7265], ["O", 0.8888, 0.4408, 0.7469], ["O", 0.2481, 0.7802, 0.8826], ["O", 0.5928, 0.3009, 0.8034], ["Ta", 0.0381, 0.3451, 0.6679], ["O", 0.1918, 0.3414, 0.6446], ["O", 0.5112, 0.8346, 0.9143], ["O", 0.3266, 0.2886, 0.8414], ["O", 0.5782, 0.1353, 0.6845], ["O", 0.6833, 0.1469, 0.7389], ["Ta", 0.2009, 0.071, 0.9367], ["Ta", 0.2489, 0.9345, 0.7543], ["Ta", 0.8421, 0.99, 0.671], ["O", 0.8695, 0.054, 0.8367], ["Ta", 0.0628, 0.7586, 0.888], ["O", 0.6269, 0.4801, 0.758], ["Ta", 0.984, 0.1984, 0.9331], ["O", 0.8334, 0.6554, 0.7934], ["O", 0.7042, 0.369, 0.9619], ["Sm", 0.1032, 0.4966, 0.7634], ["O", 0.1244, 0.7729, 0.6887], ["Sm", 0.7252, 0.9125, 0.7531], ["O", 0.008, 0.0201, 0.9582], ["O", 0.1228, 0.8988, 0.7894], ["Sm", 0.8446, 0.8335, 0.9281], ["O", 0.9914, 0.5026, 0.9636], ["O", 0.3206, 0.2039, 0.9624], ["Ta", 0.3667, 0.4606, 0.6743], ["Ta", 0.6756, 0.5801, 0.7198], ["Ta", 0.5307, 0.9733, 0.7142], ["O", 0.8144, 0.1366, 0.9612], ["Ta", 0.6485, 0.9984, 0.9364], ["O", 0.5226, 0.5768, 0.7], ["Ta", 0.0163, 0.7302, 0.8074], ["O", 0.0122, 0.6135, 0.9131], ["O", 0.2931, 0.647, 0.6435], ["O", 0.6494, 0.0711, 0.8204], ["O", 0.8927, 0.1635, 0.6456], ["Ta", 0.6769, 0.6042, 0.8732], ["O", 0.9092, 0.8918, 0.6939], ["Ta", 0.5068, 0.1132, 0.8149], ["O", 0.103, 0.3137, 0.9619], ["Ta", 0.6499, 0.4944, 0.7982], ["O", 0.4786, 0.5129, 0.6421], ["Ta", 0.5164, 0.2525, 0.6706], ["O", 0.8477, 0.668, 0.9594], ["O", 0.2034, 0.465, 0.6902], ["O", 0.9551, 0.3065, 0.7921], ["O", 0.8221, 0.0133, 0.9169], ["O", 0.4205, 0.9348, 0.6416], ["O", 0.9206, 0.2981, 0.9092], ["O", 0.7548, 0.4319, 0.9058], ["O", 0.6577, 0.84, 0.798], ["O", 0.518, 0.8707, 0.7458], ["O", 0.8932, 0.3263, 0.694], ["O", 0.8375, 0.6378, 0.6982], ["O", 0.5289, 0.0052, 0.9631], ["O", 0.6446, 0.1193, 0.9079], ["O", 0.6553, 0.3571, 0.6447], ["O", 0.0343, 0.763, 0.8474], ["O", 0.1366, 0.818, 0.6396], ["O", 0.3782, 0.1567, 0.6432], ["Ta", 0.4781, 0.6473, 0.938], ["O", 0.2544, 0.4855, 0.7935], ["O", 0.37, 0.072, 0.8426], ["Ta", 0.2782, 0.7899, 0.6619], ["O", 0.5124, 0.428, 0.8818], ["O", 0.3969, 0.8155, 0.6933], ["O", 0.1645, 0.3351, 0.7431], ["O", 0.7377, 0.7381, 0.7409], ["O", 0.0077, 0.4589, 0.6432], ["Ta", 0.9745, 0.7859, 0.6705], ["Ta", 0.7577, 0.2859, 0.8874], ["O", 0.7037, 0.8721, 0.645], ["O", 0.3758, 0.3071, 0.6867], ["O", 0.6341, 0.3752, 0.7072], ["Ta", 0.857, 0.514, 0.9429], ["O", 0.0741, 0.9059, 0.9089], ["O", 0.6567, 0.828, 0.9585], ["O", 0.7185, 0.531, 0.8408], ["O", 0.7132, 0.977, 0.7008], ["O", 0.3573, 0.6063, 0.8503], ["O", 0.5216, 0.8785, 0.8574], ["Ta", 0.0843, 0.1573, 0.7305], ["O", 0.1191, 0.1715, 0.9149], ["Ta", 0.3884, 0.7348, 0.8812], ["O", 0.5049, 0.5185, 0.8103], ["O", 0.1697, 0.0456, 0.7386], ["O", 0.3627, 0.679, 0.9625], ["O", 0.1891, 0.9209, 0.9599]]}, "structure_after_r2scan": {"lattice_angstrom": [[9.567, 5.524, 0.0], [-9.567, 5.524, 0.0], [0.0, 0.0, 46.405]], "sites_fractional": [["Ga", 0.0006, 0.4961, 0.6041], ["Ga", 0.1619, 0.8327, 0.6006], ["Ga", 0.999, 0.9923, 0.6056], ["Ga", 0.1701, 0.3309, 0.6045], ["Ga", 0.3299, 0.6625, 0.6034], ["Ga", 0.3363, 0.1625, 0.605], ["Ga", 0.4985, 0.4993, 0.6039], ["Ga", 0.6705, 0.8343, 0.6059], ["Ga", 0.4918, 0.9918, 0.6049], ["Ga", 0.666, 0.3349, 0.6055], ["Ga", 0.835, 0.6641, 0.6041], ["Ga", 0.8386, 0.164, 0.6056], ["N", 0.164, 0.6639, 0.5897], ["N", 0.3324, 0.9984, 0.5891], ["N", 0.1676, 0.1618, 0.5923], ["N", 0.3321, 0.4982, 0.59], ["N", 0.5013, 0.8294, 0.5914], ["N", 0.4998, 0.333, 0.5907], ["N", 0.6672, 0.6659, 0.5917], ["N", 0.8359, 0.9991, 0.5908], ["N", 0.6661, 0.1631, 0.594], ["N", 0.8336, 0.4959, 0.5909], ["N", 0.9952, 0.8303, 0.5887], ["N", 0.002, 0.3293, 0.5905], ["Ga", 0.1661, 0.6658, 0.5482], ["Ga", 0.3337, 0.0006, 0.5479], ["Ga", 0.1667, 0.1655, 0.5495], ["Ga", 0.3329, 0.4996, 0.5484], ["Ga", 0.5007, 0.8329, 0.5491], ["Ga", 0.4998, 0.3332, 0.5489], ["Ga", 0.667, 0.6672, 0.5492], ["Ga", 0.834, 1.0, 0.5491], ["Ga", 0.6669, 0.1662, 0.5499], ["Ga", 0.8335, 0.4996, 0.5489], ["Ga", 0.9988, 0.8334, 0.5478], ["Ga", 0.0003, 0.3326, 0.5488], ["N", 0.0, 0.5, 0.5349], ["N", 0.1667, 0.8333, 0.5349], ["N", 0.0, 0.0, 0.5349], ["N", 0.1667, 0.3333, 0.5349], ["N", 0.3333, 0.6667, 0.5349], ["N", 0.3333, 0.1667, 0.5349], ["N", 0.5, 0.5, 0.5349], ["N", 0.6667, 0.8333, 0.5349], ["N", 0.5, 0.0, 0.5349], ["N", 0.6667, 0.3333, 0.5349], ["N", 0.8333, 0.6667, 0.5349], ["N", 0.8333, 0.1667, 0.5349], ["Ga", 0.0, 0.5, 0.4927], ["Ga", 0.1667, 0.8333, 0.4927], ["Ga", 0.0, 0.0, 0.4927], ["Ga", 0.1667, 0.3333, 0.4927], ["Ga", 0.3333, 0.6667, 0.4927], ["Ga", 0.3333, 0.1667, 0.4927], ["Ga", 0.5, 0.5, 0.4927], ["Ga", 0.6667, 0.8333, 0.4927], ["Ga", 0.5, 0.0, 0.4927], ["Ga", 0.6667, 0.3333, 0.4927], ["Ga", 0.8333, 0.6667, 0.4927], ["Ga", 0.8333, 0.1667, 0.4927], ["N", 0.1667, 0.6667, 0.4789], ["N", 0.3333, 1.0, 0.4789], ["N", 0.1667, 0.1667, 0.4789], ["N", 0.3333, 0.5, 0.4789], ["N", 0.5, 0.8333, 0.4789], ["N", 0.5, 0.3333, 0.4789], ["N", 0.6667, 0.6667, 0.4789], ["N", 0.8333, 1.0, 0.4789], ["N", 0.6667, 0.1667, 0.4789], ["N", 0.8333, 0.5, 0.4789], ["N", 0.0, 0.8333, 0.4789], ["N", 1.0, 0.3333, 0.4789], ["Ga", 0.1667, 0.6667, 0.4367], ["Ga", 0.3333, 1.0, 0.4367], ["Ga", 0.1667, 0.1667, 0.4367], ["Ga", 0.3333, 0.5, 0.4367], ["Ga", 0.5, 0.8333, 0.4367], ["Ga", 0.5, 0.3333, 0.4367], ["Ga", 0.6667, 0.6667, 0.4367], ["Ga", 0.8333, 1.0, 0.4367], ["Ga", 0.6667, 0.1667, 0.4367], ["Ga", 0.8333, 0.5, 0.4367], ["Ga", 0.0, 0.8333, 0.4367], ["Ga", 1.0, 0.3333, 0.4367], ["N", 0.0, 0.5, 0.4229], ["N", 0.1667, 0.8333, 0.4229], ["N", 0.0, 0.0, 0.4229], ["N", 0.1667, 0.3333, 0.4229], ["N", 0.3333, 0.6667, 0.4229], ["N", 0.3333, 0.1667, 0.4229], ["N", 0.5, 0.5, 0.4229], ["N", 0.6667, 0.8333, 0.4229], ["N", 0.5, 0.0, 0.4229], ["N", 0.6667, 0.3333, 0.4229], ["N", 0.8333, 0.6667, 0.4229], ["N", 0.8333, 0.1667, 0.4229], ["Ga", 0.0, 0.5, 0.3808], ["Ga", 0.1667, 0.8333, 0.3808], ["Ga", 0.0, 0.0, 0.3808], ["Ga", 0.1667, 0.3333, 0.3808], ["Ga", 0.3333, 0.6667, 0.3808], ["Ga", 0.3333, 0.1667, 0.3808], ["Ga", 0.5, 0.5, 0.3808], ["Ga", 0.6667, 0.8333, 0.3808], ["Ga", 0.5, 0.0, 0.3808], ["Ga", 0.6667, 0.3333, 0.3808], ["Ga", 0.8333, 0.6667, 0.3808], ["Ga", 0.8333, 0.1667, 0.3808], ["N", 0.1667, 0.6667, 0.367], ["N", 0.3333, 1.0, 0.367], ["N", 0.1667, 0.1667, 0.367], ["N", 0.3333, 0.5, 0.367], ["N", 0.5, 0.8333, 0.367], ["N", 0.5, 0.3333, 0.367], ["N", 0.6667, 0.6667, 0.367], ["N", 0.8333, 1.0, 0.367], ["N", 0.6667, 0.1667, 0.367], ["N", 0.8333, 0.5, 0.367], ["N", 0.0, 0.8333, 0.367], ["N", 1.0, 0.3333, 0.367], ["H", 0.3333, 1.0, 0.345], ["H", 0.1667, 0.1667, 0.345], ["H", 0.3333, 0.5, 0.345], ["H", 0.5, 0.8333, 0.345], ["H", 0.6667, 0.6667, 0.345], ["H", 0.6667, 0.1667, 0.345], ["H", 0.8333, 0.5, 0.345], ["H", 0.0, 0.8333, 0.345], ["H", 1.0, 0.3333, 0.345], ["Ga", 0.0022, 0.5025, 0.0027], ["Ga", 0.1709, 0.8461, 0.9971], ["Ga", 0.0023, 0.0052, 0.9992], ["Ga", 0.1616, 0.3335, 0.9997], ["Ga", 0.3343, 0.6695, 0.0004], ["Ga", 0.3355, 0.173, 0.001], ["Ga", 0.4965, 0.4992, 0.0003], ["Ga", 0.6649, 0.8339, 0.9998], ["Ga", 0.5016, 0.0021, 0.0013], ["Ga", 0.6695, 0.3363, 0.0005], ["Ga", 0.8349, 0.6682, 0.0013], ["Ga", 0.8318, 0.1678, 0.0006], ["N", 0.1694, 0.6765, 0.0125], ["N", 0.3368, 0.0059, 0.0137], ["N", 0.1662, 0.1696, 0.0141], ["N", 0.3288, 0.4988, 0.0139], ["N", 0.5016, 0.8351, 0.0146], ["N", 0.5035, 0.3374, 0.0139], ["N", 0.6668, 0.668, 0.0132], ["N", 0.8332, 0.9998, 0.0133], ["N", 0.6677, 0.17, 0.0143], ["N", 0.8346, 0.5037, 0.0151], ["N", 0.0013, 0.8374, 0.0129], ["N", 0.9966, 0.3333, 0.015], ["Ga", 0.1678, 0.6693, 0.0554], ["Ga", 0.3335, 0.0004, 0.0557], ["Ga", 0.1662, 0.1671, 0.0559], ["Ga", 0.3322, 0.4993, 0.0558], ["Ga", 0.5005, 0.8335, 0.0562], ["Ga", 0.5007, 0.3339, 0.0559], ["Ga", 0.6667, 0.667, 0.0557], ["Ga", 0.8335, 0.9997, 0.0556], ["Ga", 0.6671, 0.1673, 0.0561], ["Ga", 0.8331, 0.5003, 0.0566], ["Ga", 0.0008, 0.8343, 0.0554], ["Ga", 0.9996, 0.3328, 0.0564], ["N", 0.0, 0.5, 0.0698], ["N", 0.1667, 0.8333, 0.0698], ["N", 0.0, 0.0, 0.0698], ["N", 0.1667, 0.3333, 0.0698], ["N", 0.3333, 0.6667, 0.0698], ["N", 0.3333, 0.1667, 0.0698], ["N", 0.5, 0.5, 0.0698], ["N", 0.6667, 0.8333, 0.0698], ["N", 0.5, 0.0, 0.0698], ["N", 0.6667, 0.3333, 0.0698], ["N", 0.8333, 0.6667, 0.0698], ["N", 0.8333, 0.1667, 0.0698], ["Ga", 0.0, 0.5, 0.1119], ["Ga", 0.1667, 0.8333, 0.1119], ["Ga", 0.0, 0.0, 0.1119], ["Ga", 0.1667, 0.3333, 0.1119], ["Ga", 0.3333, 0.6667, 0.1119], ["Ga", 0.3333, 0.1667, 0.1119], ["Ga", 0.5, 0.5, 0.1119], ["Ga", 0.6667, 0.8333, 0.1119], ["Ga", 0.5, 0.0, 0.1119], ["Ga", 0.6667, 0.3333, 0.1119], ["Ga", 0.8333, 0.6667, 0.1119], ["Ga", 0.8333, 0.1667, 0.1119], ["N", 0.1667, 0.6667, 0.1257], ["N", 0.3333, 1.0, 0.1257], ["N", 0.1667, 0.1667, 0.1257], ["N", 0.3333, 0.5, 0.1257], ["N", 0.5, 0.8333, 0.1257], ["N", 0.5, 0.3333, 0.1257], ["N", 0.6667, 0.6667, 0.1257], ["N", 0.8333, 1.0, 0.1257], ["N", 0.6667, 0.1667, 0.1257], ["N", 0.8333, 0.5, 0.1257], ["N", 0.0, 0.8333, 0.1257], ["N", 1.0, 0.3333, 0.1257], ["Ga", 0.1667, 0.6667, 0.1679], ["Ga", 0.3333, 1.0, 0.1679], ["Ga", 0.1667, 0.1667, 0.1679], ["Ga", 0.3333, 0.5, 0.1679], ["Ga", 0.5, 0.8333, 0.1679], ["Ga", 0.5, 0.3333, 0.1679], ["Ga", 0.6667, 0.6667, 0.1679], ["Ga", 0.8333, 1.0, 0.1679], ["Ga", 0.6667, 0.1667, 0.1679], ["Ga", 0.8333, 0.5, 0.1679], ["Ga", 0.0, 0.8333, 0.1679], ["Ga", 1.0, 0.3333, 0.1679], ["N", 0.0, 0.5, 0.1817], ["N", 0.1667, 0.8333, 0.1817], ["N", 0.0, 0.0, 0.1817], ["N", 0.1667, 0.3333, 0.1817], ["N", 0.3333, 0.6667, 0.1817], ["N", 0.3333, 0.1667, 0.1817], ["N", 0.5, 0.5, 0.1817], ["N", 0.6667, 0.8333, 0.1817], ["N", 0.5, 0.0, 0.1817], ["N", 0.6667, 0.3333, 0.1817], ["N", 0.8333, 0.6667, 0.1817], ["N", 0.8333, 0.1667, 0.1817], ["Ga", 0.0, 0.5, 0.2239], ["Ga", 0.1667, 0.8333, 0.2239], ["Ga", 0.0, 0.0, 0.2239], ["Ga", 0.1667, 0.3333, 0.2239], ["Ga", 0.3333, 0.6667, 0.2239], ["Ga", 0.3333, 0.1667, 0.2239], ["Ga", 0.5, 0.5, 0.2239], ["Ga", 0.6667, 0.8333, 0.2239], ["Ga", 0.5, 0.0, 0.2239], ["Ga", 0.6667, 0.3333, 0.2239], ["Ga", 0.8333, 0.6667, 0.2239], ["Ga", 0.8333, 0.1667, 0.2239], ["N", 0.1667, 0.6667, 0.2377], ["N", 0.3333, 1.0, 0.2377], ["N", 0.1667, 0.1667, 0.2377], ["N", 0.3333, 0.5, 0.2377], ["N", 0.5, 0.8333, 0.2377], ["N", 0.5, 0.3333, 0.2377], ["N", 0.6667, 0.6667, 0.2377], ["N", 0.8333, 1.0, 0.2377], ["N", 0.6667, 0.1667, 0.2377], ["N", 0.8333, 0.5, 0.2377], ["N", 0.0, 0.8333, 0.2377], ["N", 1.0, 0.3333, 0.2377], ["H", 0.3333, 1.0, 0.2596], ["H", 0.1667, 0.1667, 0.2596], ["H", 0.3333, 0.5, 0.2596], ["H", 0.5, 0.8333, 0.2596], ["H", 0.6667, 0.6667, 0.2596], ["H", 0.6667, 0.1667, 0.2596], ["H", 0.8333, 0.5, 0.2596], ["H", 0.0, 0.8333, 0.2596], ["H", 1.0, 0.3333, 0.2596], ["Ta", 0.6747, 0.8948, 0.8353], ["O", 0.8566, 0.6675, 0.6429], ["O", 0.9477, 0.0782, 0.7515], ["O", 0.9838, 0.9578, 0.645], ["O", 0.1056, 0.3168, 0.8397], ["Ta", 0.756, 0.313, 0.7209], ["Ta", 0.3015, 0.4361, 0.8271], ["O", 0.4885, 0.511, 0.9612], ["O", 0.6566, 0.7375, 0.8574], ["O", 0.637, 0.657, 0.9132], ["O", 0.8613, 0.6999, 0.8886], ["O", 0.8618, 0.3215, 0.8521], ["Ta", 0.4112, 0.2225, 0.8693], ["O", 0.5966, 0.2395, 0.8625], ["O", 0.0644, 0.5882, 0.7986], ["O", 0.3334, 0.1257, 0.9035], ["Ta", 0.9236, 0.2273, 0.8269], ["O", 0.1915, 0.7485, 0.7487], ["O", 0.3554, 0.5733, 0.906], ["O", 0.4145, 0.0108, 0.7854], ["O", 0.0164, 0.1704, 0.6904], ["O", 0.4004, 0.0243, 0.7269], ["O", 0.8761, 0.4339, 0.7471], ["O", 0.2499, 0.7707, 0.8847], ["O", 0.596, 0.2984, 0.803], ["Ta", 0.032, 0.3453, 0.6679], ["O", 0.1861, 0.3414, 0.6447], ["O", 0.5209, 0.8295, 0.9127], ["O", 0.3142, 0.2739, 0.8433], ["O", 0.5813, 0.1421, 0.6852], ["O", 0.6863, 0.1412, 0.7388], ["Ta", 0.202, 0.066, 0.9367], ["Ta", 0.2574, 0.9304, 0.755], ["Ta", 0.8438, 0.9926, 0.6706], ["O", 0.8679, 0.0339, 0.8367], ["Ta", 0.0636, 0.7499, 0.8879], ["O", 0.6256, 0.4866, 0.7587], ["Ta", 0.9856, 0.198, 0.9331], ["O", 0.8324, 0.6542, 0.7943], ["O", 0.7014, 0.36, 0.9613], ["Sm", 0.1005, 0.4799, 0.7599], ["O", 0.1209, 0.769, 0.6885], ["Sm", 0.7263, 0.9285, 0.7573], ["O", 0.0115, 0.0199, 0.9586], ["O", 0.1333, 0.8877, 0.7906], ["Sm", 0.8502, 0.8313, 0.9276], ["O", 0.9896, 0.4967, 0.9634], ["O", 0.3243, 0.1985, 0.9621], ["Ta", 0.358, 0.4541, 0.675], ["Ta", 0.6705, 0.5852, 0.7205], ["Ta", 0.5312, 0.9702, 0.7133], ["O", 0.8149, 0.1337, 0.9608], ["Ta", 0.6482, 0.9941, 0.9357], ["O", 0.5134, 0.5706, 0.7004], ["Ta", 0.0165, 0.7169, 0.807], ["O", 0.0082, 0.6029, 0.9126], ["O", 0.2908, 0.6487, 0.6428], ["O", 0.6711, 0.0768, 0.821], ["O", 0.8872, 0.1639, 0.6454], ["Ta", 0.6749, 0.5903, 0.8747], ["O", 0.9235, 0.9054, 0.6945], ["Ta", 0.5193, 0.1133, 0.816], ["O", 0.1053, 0.3126, 0.9618], ["Ta", 0.6469, 0.4909, 0.7988], ["O", 0.4725, 0.5017, 0.643], ["Ta", 0.5141, 0.2554, 0.671], ["O", 0.8477, 0.6594, 0.9598], ["O", 0.1971, 0.4672, 0.6901], ["O", 0.9441, 0.282, 0.7903], ["O", 0.8239, 0.0144, 0.9165], ["O", 0.4224, 0.9367, 0.6416], ["O", 0.9202, 0.2981, 0.9098], ["O", 0.7503, 0.4293, 0.9046], ["O", 0.6437, 0.8201, 0.8005], ["O", 0.5127, 0.8654, 0.7449], ["O", 0.8914, 0.3302, 0.6947], ["O", 0.831, 0.6438, 0.6984], ["O", 0.528, 0.0, 0.9624], ["O", 0.6449, 0.1156, 0.9073], ["O", 0.6525, 0.3574, 0.6449], ["O", 0.0411, 0.7429, 0.8472], ["O", 0.1404, 0.8276, 0.6397], ["O", 0.3771, 0.158, 0.6434], ["Ta", 0.4799, 0.6428, 0.9381], ["O", 0.2463, 0.4622, 0.7928], ["O", 0.3726, 0.0667, 0.8418], ["Ta", 0.2769, 0.7911, 0.6613], ["O", 0.5105, 0.4134, 0.8821], ["O", 0.3951, 0.8147, 0.6927], ["O", 0.1789, 0.3222, 0.7397], ["O", 0.7249, 0.7462, 0.7398], ["O", 0.0026, 0.4587, 0.6429], ["Ta", 0.9749, 0.7885, 0.6708], ["Ta", 0.7583, 0.2833, 0.8868], ["O", 0.7047, 0.8718, 0.6449], ["O", 0.3621, 0.2978, 0.6873], ["O", 0.6281, 0.3771, 0.7076], ["Ta", 0.8546, 0.506, 0.9426], ["O", 0.0805, 0.9016, 0.9083], ["O", 0.6569, 0.825, 0.9584], ["O", 0.7184, 0.5271, 0.8412], ["O", 0.7125, 0.9783, 0.6995], ["O", 0.3391, 0.5943, 0.8493], ["O", 0.5122, 0.8748, 0.8554], ["Ta", 0.0914, 0.1444, 0.7271], ["O", 0.1183, 0.1659, 0.915], ["Ta", 0.3881, 0.726, 0.8803], ["O", 0.4948, 0.5009, 0.812], ["O", 0.1709, 0.0298, 0.7381], ["O", 0.3622, 0.6755, 0.9619], ["O", 0.1865, 0.9135, 0.9597]]}, "definitions": "The barrier for holes is the channel's valence edge less the insulator's, and that for electrons is the insulator's conduction edge less the channel's. By our own rule, the glass's valence edge passes over one filled level for every 20 anions, which in oxides usually puts it 0.2 to 0.7 eV under the highest, and with nitrogen can put it further. Its conduction edge passes over up to as many empty levels that are spread over fewer than ten atoms.", "run_times": ["r²SCAN and HSE06 on the channel's crystal in our DFT code (4 atoms): 11 s on 16 vCPUs (Intel Xeon).", "melt, quench and vibrations of the glass with PET-MAD, 6 runs (102 atoms): 1,715 to 2,418 s each on 4 vCPUs (AMD EPYC).", "r²SCAN relaxation of the glass in our DFT code, 6 runs (102 atoms): 250 to 516 s each on 16 vCPUs (AMD EPYC, Intel Xeon).", "levels of the glass in our DFT code, once with HSE06 and twice with dielectric-dependent PBE0, 6 runs (102 atoms): 305 to 469 s each on 16 vCPUs (AMD EPYC, Intel Xeon).", "melt and quench of the insulator on the channel with PET-MAD, 10 runs (279 atoms): 1,454 to 2,737 s each on 16 vCPUs (AMD EPYC).", "r²SCAN relaxation of the stack in our DFT code, 10 runs (369 atoms): 457 to 1,137 s each on 16 vCPUs (Intel Xeon)."]}